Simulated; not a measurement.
{"formula": "NiPdZnIn", "space_group": "F-43m", "property": "orbital make-up of the electronic states", "method": {"name": "r²SCAN, with Löwdin's projections of the states", "program": "our DFT code", "known_error": "In our tests on 61 crystals, our DFT code and VASP agreed within 0.05 eV on a centre and 1 point on a share nine times in ten, but another choice of orbitals often changes a share by 10 to 60% of itself, and typically moves a centre by 0.1 eV, or by 0.3 for an early metal's d and 0.7 for a metal's p."}, "notes": ["Our DFT code projects the states on free atoms' orbitals, made orthogonal by Löwdin's method, and our own script averages over energy, so counts and shares are approximate.", "A shell's centre is the mean energy of the middle 80% of its filled states, over all its element's atoms, and its marks are the means around their 10% and 90% points. Its count includes its share of the bonds, so a formally empty shell has one too.", "In our tests against measurement (in arXiv:1505.05245 and arXiv:2007.11150), r²SCAN put the d states of Zn and Cd 1.6 to 3.2 eV too high.", "Energies are from the Fermi level, and states are counted down to −12 eV, or −17 for Zn 3d, In 5s and In 5p. A shell may have gaps between its marks, so its centre is a mean and needn't be a level. Weight in a distant band can pull a mark far out, and the centre too.", "Densities of states are of both spins, and are converged to about 5%, except beside narrow peaks and in dips. Those at the Fermi level are averaged over about 0.1 eV, so beside a steep edge they take in its tail.", "The rest of the states lies in shells that aren't named, such as most elements' outer s, or in no orbital, as between the atoms. Most metals' empty p shells aren't projected on, so their neighbours' counts and shares take in part of that weight.", "These states are calculated without spin–orbit coupling, which would split In 5p."], "structure": {"cell": {"a": 6.168}, "sites": [["Ni", "4a", 0, 0, 0], ["Pd", "4b", 0.5, 0.5, 0.5], ["Zn", "4c", 0.25, 0.25, 0.25], ["In", "4d", 0.75, 0.75, 0.75]], "relaxed_in": "r²SCAN", "starting_structure": "a calculated one from the Open Quantum Materials Database"}, "values": {"filled_shells": {"Ni 3d": {"electrons_per_atom": 9.0, "centre_eV": -1.55, "lower_mark_eV": -2.8, "upper_mark_eV": -0.8}, "Pd 4d": {"electrons_per_atom": 9.4, "centre_eV": -3.57, "lower_mark_eV": -5.3, "upper_mark_eV": -1.9}, "Zn 3d": {"electrons_per_atom": 10.0, "centre_eV": -7.53, "lower_mark_eV": -7.7, "upper_mark_eV": -7.1}, "In 5s": {"electrons_per_atom": 1.2, "centre_eV": -6.7, "lower_mark_eV": -9.0, "upper_mark_eV": -2.4}, "In 5p": {"electrons_per_atom": 2.7, "centre_eV": -3.75, "lower_mark_eV": -7.3, "upper_mark_eV": -0.8}}, "states_at_the_fermi_level_per_eV_per_atom": 0.43, "mean_states_per_eV_per_atom_in_ranges_from_the_fermi_level": {"−1.5 to 0 eV": 1.21, "−0.3 to 0 eV": 0.51, "0 to 0.3 eV": 0.39, "0 to 1.5 eV": 0.3}, "shares_at_the_fermi_level_percent": {"Ni 3d": 39, "In 5p": 26, "Pd 4d": 14, "In 5s": 4, "Zn 3d": 1, "the rest": 17}, "states_at_the_fermi_level_per_eV_per_atom_of_its_element": {"Ni 3d": 0.68, "Pd 4d": 0.24, "Zn 3d": 0.009, "In 5s": 0.063, "In 5p": 0.44}}, "ground_state": {"method": "r²SCAN", "program": "our DFT code", "energy_above_hull_meV_per_atom": 96, "magnetic_order": "none"}, "notes_on_the_results": {"notes": ["Within 1.5 eV of the Fermi level the density of states, per eV and atom and averaged over about 0.1 eV, is highest (4.68) at −1.40 eV. It stays above half of that from −1.53 to −1.27 eV, which reaches beyond those 1.5 eV. Within 1.5 eV of the Fermi level it is lowest (0.21) at the upper end of that range."]}, "run_times": {"this_property": ["Our DFT code, r²SCAN single point with density of states (4 atoms, 10×10×10 k-mesh, 18×18×18 k-mesh for the density of states): 22 s on 4 vCPUs (Intel Xeon)."]}}